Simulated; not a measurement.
{"formula": "Sr3ZnSb2O9", "space_group": "P-3m1", "property": "band gap under pressure", "method": {"name": "r²SCAN, from cells of slightly less and more volume with the shape and atoms relaxed, at 0 K", "program": "dft", "known_error": "In our tests of r²SCAN on nine mostly stiff crystals without moments, the gap's dE/d ln V was on average 1.0 eV from the measured one and its dE/dP 7 meV per GPa, though a soft crystal's error per GPa can be many times that."}, "notes": ["The slopes leave out spin–orbit coupling, which can change them.", "The remaining notes are on the crystal's structure and ground state.", "The gap of an oxide of Zn, Cd, In or tetravalent Sn in r²SCAN is often half the real one."], "caution": "Some of these results are doubtful; see the notes after them.", "values": {"gap_slope_with_pressure_meV_per_GPa": null, "gap_slope_with_log_volume_eV": null, "least_direct_gap_slope_with_log_volume_eV": -7.32, "hydrostatic_bulk_modulus_GPa": 151}, "structure": {"cell": {"a": 5.648, "c": 6.961}, "sites": [["Sr", "1a", 0, 0, 0], ["Sr", "2d", "1/3", "2/3", 0.3504], ["Zn", "1b", 0, 0, 0.5], ["Sb", "2d", "1/3", "2/3", 0.8281], ["O", "3e", 0.5, 0, 0], ["O", "6i", 0.1691, 0.8309, 0.6753]], "relaxed_in": "r²SCAN", "starting_structure": "a calculated one, made by putting other elements into a structure from the Materials Project or the Crystallography Open Database and relaxing it with the learned potential PET-OMat"}, "ground_state": {"method": "r²SCAN", "program": "dft", "energy_above_hull_meV_per_atom": 21, "band_gap_eV": 1.53, "band_gap_with_spin_orbit_eV": 1.52, "magnetic_order": "none"}, "notes_on_the_results": {"notes": ["With 2% less and more volume (steps of 0.02 in ln V), and the shape and atoms relaxed, the pressure changes by +3.16 and −2.87 GPa, which is a bulk modulus of 151 GPa. Each 1% of volume changes a by 0.34% and c by 0.32%.", "The r²SCAN gap changes by +144 meV when squeezed and by −173 meV when stretched. Those make no single slope. The squeezed side alone gives a dE/d ln V of −7.19 eV and the stretched side −8.63, and neither counts as a result.", "The least direct gap changes by +146 meV when squeezed and by −146 meV when stretched, so its dE/d ln V is −7.32 eV and its dE/dP is 48.5 meV per GPa."]}, "run_times": {"this_property": ["r²SCAN relaxation in a fixed cell, 5 runs (15 atoms, 243 k-points): from 7 s (2 steps) to 15 s (5 steps) on 16 vCPUs (AMD EPYC), summing to 54 s.", "r²SCAN single point with band energies, 3 runs (15 atoms, 4×4×4 k-mesh): from 14 s (bands at 51 k-points) to 14 s (bands at 36 k-points) on 4 vCPUs (AMD EPYC), summing to 42 s.", "Together these used 17 vCPU-minutes."]}}